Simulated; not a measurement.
{"step": "MoOCl4* → MoCl4* + O*", "covered_by": "Si*, 12 in the cell, or 8.9 a nm²", "face": "Mo₃Si(110)", "about": "Part of a network of reactions for the thermal atomic layer deposition of Mo3Si on itself. The slab was cut from the crystal at rev-vdW-DF2's lattice (a = 4.891 Å), and is 6.7 Å thick, with its lowest 44% of atoms held and Si outermost. In rev-vdW-DF2 it had the lowest surface energy of 15 endings of 5 low-index faces that aren't polar, each in its smallest cell, at chemical potentials midway between those of the film's equilibria with its two neighbouring solids. In rev-vdW-DF2's tests of this slab with Cl, CO and an adatom, a finer k-mesh than the energies' moved an energy of adsorption by up to 0.008 eV (0.5%), a wider cell (where the site was the same) by 0.005 eV (0.3%), and more held layers by 0.05 eV (3.1%), where the percentages are of those energies' mean size.", "method": "Plane-wave PAW DFT in our DFT code. rev-vdW-DF2 made the structures and vibrations, from starts that learned potentials proposed, and r²SCAN+rVV10, optB88-vdW and RPBE are single points on those structures. optB88-vdW is close kin to rev-vdW-DF2, so their agreement shows little. RPBE has no dispersion, so it binds large fragments too weakly, to the slab and to each other. A star marks what is adsorbed. Energies are electronic, with no zero-point energy unless they say so. PET-MAD ran with D3 dispersion. The slab is Mo48Si24, with its lowest 32 atoms held, in a cell of 1.35 nm² by 27.5 Å, with a dipole correction. Its k-mesh is 2×2 shifted for structures and 3×3 shifted for energies, which are extrapolated from a Gaussian smearing of 0.2 eV. Each energy had a search for lower electronic states. rev-vdW-DF2's also tested for a magnet, and the other methods have spin only where it found one. In a bond or a structure the slab's atoms are marked (s) and the layer's (l), and z is from the slab's highest atom under the layer alone. Atoms count as bonded within 1.22 times the sum of their covalent radii plus 0.1 Å, and hollows of different stacking aren't told apart. Wavenumbers are with the slab held still, so by the reduced mass the stretch of a bond to one of its atoms is too low, by up to about half where that atom is much the lighter. The layer is held still too, so the stretch of a heavy atom's bond to one of its light atoms can be several times too low. The layer serves as the surface. Its atoms stay near their places in the lowest arrangement found in which all touch the slab, and none of the slab's moves by over about 1.8 Å. Each energy is taken against that layer alone. Whatever the equation names is added to the whole layer. Whether such a layer would form, or last at a process's temperature, isn't tested here. Each reactant and product is at its lowest found, in a cell of its own with the whole layer. But MoOCl4* was sought by landing the free molecule, so a lower form may lie behind a barrier. A path may pass through such a form, and the values still count from the given one.", "the_layer_alone_in_rev-vdW-DF2": {"copies_by_their_bonds": {"Si to 3 Mo and 2 Si": 6, "Si to 2 Mo and 2 Si": 4, "Si to 3 Mo and 1 Si": 2}, "contacts_of_bonding_length_between_copies": {"Si–Si": 9}}, "search": "The learned potential PET-MAD began 18 scans and 40 guesses with the bonds half made, and refined the lowest. DFT tried 3 of its lowest paths, and a lower one may exist. Moves between sites are taken to be faster than the step.", "known_errors": ["Against 15 barriers of small molecules on Ru, Rh, Ir and NiAl, derived from measurements (three are those of functionals that match molecular beams, one of them RPBE), the mean absolute error was 0.41 eV (46% of the mean size) in rev-vdW-DF2, 0.50 (55%) in r²SCAN+rVV10, 0.35 (39%) in optB88-vdW and 0.16 (18%) in RPBE. On average rev-vdW-DF2 put the 7 from the gas 0.56 eV (77%) too low, the 5 splittings on the surface 0.29 eV (31%) too low and the 3 recombinations 0.28 eV (22%) too high. In rev-vdW-DF2, 29 differences between them of over 0.2 eV (0.87 on average) were 58% off, and 86% had the right sign. So rev-vdW-DF2 missed our pass mark (0.2 eV and 25%, with differences under 50% off and 85% right in sign). RPBE met it. Trends between faces are barely tested. No measured case had a halogen, a precursor or a large ligand, or was on Mo or a silicide.", "In all 26 whole reactions that were checked against tabulated enthalpies (of metal halides, carbonyls and RuO₄), all four methods put the way from the gaseous precursor to the film too far uphill, by a mean 1.6 to 1.9 eV a molecule (47% to 57% of the mean size). Their spread doesn't show this error, and how it's shared among the steps is unknown.", "That check is of clean faces. Among spectators only two values were checked, water's binding among O on Ru and CO's barrier to burning among O on Rh (with 0.44 of a layer, against the measured 0.5), and the mean absolute error was 0.18 eV (20% of the mean size) in rev-vdW-DF2, 0.33 (37%) in r²SCAN+rVV10, 0.18 (21%) in optB88-vdW and 0.27 (30%) in RPBE. These are too few for a pass.", "A lower arrangement may exist. A fragment that is no step's reactant has seldom had such a start.", "Of 161 random states and tops on covered faces, a search twice as long from another seed found one lower by over 0.1 eV for 29 (18%), by 1.12 eV at most, and only a higher one for 25. It found one for 1 of the 2 that had none.", "In 14 random cases with no spin in the narrower cells, VASP's r²SCAN+rVV10 gave the saddles' heights over their two ends within 0.008 eV of this program's on average (1.0% of their mean size), and 0.04 eV at worst."], "outcome": "On the lowest proposed path DFT couldn't converge this step's saddle, so the barrier is only an estimate, which may be too high or too low. The top is no stationary point: DFT relaxed it with its reacting coordinates held where PET-MAD's path was highest, and with springs on any other bond within the adsorbate that was about to part. ", "top_above_the_reactants_eV": {"clean": {"rev-vdW-DF2": 0.47, "r²SCAN+rVV10": 0.45, "optB88-vdW": 0.46, "RPBE": 0.45}}, "top_above_the_free_molecule_eV": {"clean": {"rev-vdW-DF2": -3.01, "r²SCAN+rVV10": -3.22, "optB88-vdW": -3.04, "RPBE": -1.19}}, "in_rev-vdW-DF2": {"apart": {"MoOCl4*": "Mo to 1 Si; Cl to 1 Si (×3); O to 1 Si", "MoCl4*": "Mo to 1 Mo and 4 Si; Cl to 1 Si (×3)"}, "at_the_top": {"bonds_to_the_slab_Å": {"Cl2–Si(l)": [2.72], "O6–Si(l)": [1.7], "O6–Si(s)": [1.75]}, "own_bonds_Å": {"Mo1–Cl2": 2.28, "Mo1–Cl3": 2.24, "Mo1–Cl4": 2.24, "Mo1–Cl5": 2.24}, "bader_charge_e": -1.75, "bader_charges_e": {"Mo1": 1.68, "Cl2": -0.49, "Cl3": -0.43, "Cl4": -0.46, "Cl5": -0.44, "O6": -1.61}, "work_function_eV": {"the_layer_alone": 4.97, "with_it": 4.92}, "moment_of_the_cell_μB": 1.92, "wavenumbers_cm-1": "13i 17 25 31 33 51 81 86 89 92 102 237 340 388 411 420 481 591"}}, "notes": ["MoOCl4* is bound differently on the clean face (Mo to 2 Mo and 1 Si; Cl to 1 Mo (×2); Cl to 1 Si; O to 1 Mo and 1 Si), so the two faces' values are of unlike states.", "MoOCl4* is taken as it lands from the gas, with no full bond from its Mo to the slab. A form with one may be much lower, and may be the one in which it lands on another face.", "The two faces' tops are bound in unlike ways, so their difference includes a change of path."], "doubts": ["Some of these results are doubtful; see the notes after them."], "notes_on_the_results": {"doubts": ["In rev-vdW-DF2 1 of 5 starts of MoOCl4* didn't stay as they were. The lowest of those became MoOCl2* + 2 Cl*, 1.60 eV below the given state, which may be short-lived.", "On PET-MAD 16 of 112 starts of MoOCl4* broke up, so it may split as it lands. Its state is only the lowest that stayed whole.", "On PET-MAD 41 of 112 starts of MoCl4* on the clean face broke up, so it may split as it lands. Its state is only the lowest that stayed whole.", "The top moves an atom of the slab or the layer by 0.89 Å, so it doesn't simply lie on the face as that was cut."]}, "run_times": ["a search for a fragment's layers with the learned potential PET-MAD (104 atoms): 2,033 s on 16 vCPUs (AMD EPYC).", "anneals by molecular dynamics, and relaxations with a learned potential, and not DFT (84 atoms): 94 s on one shared H100.", "relaxations with a learned potential, and not DFT (84 atoms): 1 s on one shared H100.", "rev-vdW-DF2 relaxation of a slab in our DFT code, 5 runs (84 atoms): 54 to 164 s each on 16 vCPUs (AMD EPYC, Intel Xeon).", "rev-vdW-DF2 single point on a slab in our DFT code, with a search for lower electronic states, 4 runs (84 to 90 atoms): 39 to 1,107 s each on 16 vCPUs (AMD EPYC, Intel Xeon).", "a search for a fragment's poses with the learned potential PET-MAD (90 atoms): 768 s on 16 vCPUs (Intel Xeon).", "a search for a step's saddles with the learned potential PET-MAD (90 atoms): 2,978 s on 16 vCPUs (AMD EPYC).", "rev-vdW-DF2 search for a saddle and its ends in our DFT code, with the learned potential PET-MAD choosing the steps (90 atoms): 10,336 s on 16 vCPUs (Intel Xeon).", "r²SCAN+rVV10 single point on a slab in our DFT code, with a search for lower electronic states, 2 runs (84 to 90 atoms): 598 to 718 s each on 16 vCPUs (Intel Xeon).", "optB88-vdW single point on a slab in our DFT code, with a search for lower electronic states, 2 runs (84 to 90 atoms): 51 to 717 s each on 16 vCPUs (AMD EPYC, Intel Xeon).", "RPBE single point on a slab in our DFT code, with a search for lower electronic states, 2 runs (84 to 90 atoms): 39 to 238 s each on 16 vCPUs (AMD EPYC).", "rev-vdW-DF2 force constants of an adsorbate by finite differences in our DFT code (90 atoms): 1,493 s on 16 vCPUs (Intel Xeon)."]}